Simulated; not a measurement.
{"property": "how strain changes a hop's barrier", "host": "zinc-blende InP", "formula": "InP", "defect": "an interstitial Al", "symbol": "Al_i", "method": "Plane-wave PAW DFT, in a supercell of 256 sites with one k-point away from Γ, Gaussian smearing of 0.01 eV and no symmetry, at 0 K and without vibrations, dispersion or spin–orbit coupling. The starts are the lowest form and the highest saddle of the lowest path for long-range travel that a search with elastic bands had found in r²SCAN, without strain and with an older build. r²SCAN relaxed the atoms to 0.005 eV/Å without strain, and to 0.01 at each strain of the series. The saddle, to twice those forces, came from a minimum-mode search that tested its curvature and order once but not its ends, and was mostly followed by relaxations across that mode and our own Newton steps along it. HSE06 and PBEsol each moved the atoms again, without strain. Each method has its own lattice and elastic constants, and its cutoff's middle is 450 eV in r²SCAN, 390 eV in HSE06 and 390 eV in PBEsol. Each relaxed cell was searched for lower electronic states. A strained one starts from the unstrained structure and magnetic order, so another form may come lower under strain. Dipoles come from the stress less the perfect supercell's, averaged over the defect's own symmetry. Charged formation energies have Kumagai and Oba's correction, with r²SCAN's static permittivity and its slope in the strain. Their dipoles take the band edge's own slope, in place of the program's estimated offset. A barrier is a plain difference of energies.", "known_error": "This kind missed its check against measurements. The main methods missed five measured migration volumes, all small, by 93% of their mean size on average. Only one was in a host with a gap, germanium, where r²SCAN has the right sign but over twice the size. No saddle's anisotropy was checked. A migration volume can depend on the supercell's size, mostly in oxides and Ge. In r²SCAN a larger supercell changed 13 of 77 migration volumes by over 10% and 0.5 Å³, with a median of 19% among those. Ten of them were among the 32 in oxides, and two among the five in Ge.", "definitions": "Strain and stress are positive in tension. The conventional cell's a lies along x and its b in the plane of x and y, and tensors are listed as xx, yy, zz, yz, xz and xy. The elastic dipole is minus the formation energy's slope in the strain, with the atoms' chemical potentials fixed. The relaxation volume is that energy's slope in the pressure, where 1 Å³ is 6.24 meV/GPa. It's the crystal's change of volume at a fixed number of sites. An atom's listed neighbours are only its nearest, and may leave out bonds that are over about a tenth longer. A charged defect's values depend on where its electrons go, and have the Fermi level tied to the valence band's top unless they name the conduction band. Where a strain splits either edge, dipoles and slopes take its mean. The barrier is the saddle's energy over the lowest form's, which needn't lie beside it, and leaves out the defect's formation. The migration dipole is the saddle's less the mean over the lowest form's orientations, and a positive migration volume means that pressure raises the barrier. Under biaxial strain the crystal is a film on the named plane with a free face, and under uniaxial stress a bar along the named direction with free sides, both by linear elasticity. Slopes are for the printed orientation under each equivalent plane or direction. The series takes at each sign the one that lowers the energy most, as if the defect could turn, and does so for the form and the saddle separately, so it gives the easiest copy of this hop, which needn't be enough for long-range travel. The barrier's slopes hold only while a strain splits the lowest form's orientations by less than kT.", "notes": ["Another form lay within 0.15 eV of the lowest, and could fall below it under strain.", "This charge needn't be the stable one at a given Fermi level."], "host_crystal": {"space_group": "F-43m", "a_b_c_Å": {"r²SCAN": [5.907, 5.907, 5.907], "HSE06": [5.902, 5.902, 5.902], "PBEsol": [5.878, 5.878, 5.878]}, "volume_per_atom_Å3": {"r²SCAN": 25.76, "HSE06": 25.7, "PBEsol": 25.39}, "bulk_modulus_GPa": {"r²SCAN": 68, "HSE06": 69, "PBEsol": 67}, "elastic_constants_in_r²SCAN_GPa": {"C11": 98, "C12": 53, "C44": 46}, "band_gap_eV": {"r²SCAN": 1.03, "HSE06": 1.36, "PBEsol": 0.57}, "gap_under_pressure_meV_per_GPa": {"r²SCAN": 85.5, "HSE06": 88.5, "PBEsol": 80.2}}, "lowest_form": {"charge": 1, "net_spin_μB": 0, "structure_in_r²SCAN": {"point_group_within_0.04_Å": "-43m", "in_words": "One Al lies between the sites, with 4 P at 2.47 Å.", "nearest_atoms_Å": ["Al 0.00 0.00 0.00", "P -1.43 -1.43 1.43", "P 1.43 1.43 1.43", "P 1.43 -1.43 -1.43", "P -1.43 1.43 -1.43"]}, "Bader_charges_and_volumes_in_r²SCAN": "Al +1.72 e and 9.0 Å³; the perfect host's In +0.98 e and 21.6 Å³; the perfect host's P -0.98 e and 30.0 Å³", "elastic_dipole_eV": {"r²SCAN": [9.8, 9.8, 9.8, 0.0, 0.0, 0.0], "HSE06": [9.7, 9.7, 9.7, 0.0, 0.0, 0.0], "PBEsol": [9.5, 9.5, 9.5, 0.0, 0.0, 0.0]}, "relaxation_volume_Å3": {"r²SCAN": 23.0, "HSE06": 22.5, "PBEsol": 22.8}, "relaxation_volume_with_the_Fermi_level_at_the_conduction_band_Å3": {"r²SCAN": 36.6, "HSE06": 36.7, "PBEsol": 35.7}}, "saddle": {"charge": 1, "net_spin_μB": 0, "structure_in_r²SCAN": {"point_group_within_0.04_Å": "3m", "in_words": "One Al lies between the sites, with 3 P at 2.46 Å and 1 In at 2.62 Å. One In has 1 P at 2.43 Å and 1 Al at 2.62 Å, and lies 0.88 Å from a site of In, which in the perfect crystal has 4 neighbours at a mean 2.56 Å. The host's other largest moves are P by 0.75 Å.", "nearest_atoms_Å": ["In 0.76 0.76 -0.76", "Al -0.76 -0.76 0.76", "P 2.16 2.16 -2.16", "P -1.24 -1.24 -1.60", "P 1.60 -1.24 1.24", "P -1.24 1.60 1.24"]}, "Bader_charges_and_volumes_in_r²SCAN": "Al +1.56 e and 11.0 Å³; In +0.56 e and 25.9 Å³", "elastic_dipole_eV": {"r²SCAN": [7.6, 7.6, 7.6, -3.3, -3.3, 3.3], "HSE06": [7.6, 7.6, 7.6, -3.3, -3.3, 3.3], "PBEsol": [7.1, 7.1, 7.1, -2.9, -2.9, 2.9]}, "relaxation_volume_Å3": {"r²SCAN": 18.0, "HSE06": 17.5, "PBEsol": 17.0}, "relaxation_volume_with_the_Fermi_level_at_the_conduction_band_Å3": {"r²SCAN": 31.6, "HSE06": 31.7, "PBEsol": 29.9}}, "hop": {"largest_moves_between_its_ends": "Al by (-0.7, -1.3, 0.7) Å, In by (-0.9, -0.6, 0.8) Å and P by (-0.7, -0.7, 0.7) Å", "barrier_eV": {"r²SCAN": 0.89, "HSE06": 0.89, "PBEsol": 0.88}, "migration_dipole_eV": {"r²SCAN": [-2.1, -2.1, -2.1, -3.3, -3.3, 3.3], "HSE06": [-2.1, -2.1, -2.1, -3.3, -3.3, 3.3], "PBEsol": [-2.4, -2.4, -2.4, -2.9, -2.9, 2.9]}, "migration_volume_Å3": {"r²SCAN": -5.0, "HSE06": -4.9, "PBEsol": -5.8}, "slopes_of_the_barrier": {"meV_per_%_of_biaxial_strain": {"(0 0 1), (0 1 0), (1 0 0)": {"r²SCAN": 19, "HSE06": 20, "PBEsol": 21}}, "meV_per_%_of_strain_under_uniaxial_stress": {"[1 1 0], [1 0 -1], [0 1 -1]": {"r²SCAN": -24, "HSE06": -24, "PBEsol": -19}, "[1 -1 0], [0 1 1], [1 0 1]": {"r²SCAN": 43, "HSE06": 43, "PBEsol": 40}}}, "classical_rates_with_an_assumed_prefactor_of_1e13_per_s": {"at_400_°C": {"log10_of_hops_per_s": {"r²SCAN": 6.4, "HSE06": 6.3, "PBEsol": 6.4}, "factor_at_1_GPa_of_pressure": {"r²SCAN": 1.7, "HSE06": 1.7, "PBEsol": 1.9}, "range_of_the_methods_in_decades": 0.1}}}, "agreement_of_the_methods": "Each of the defect's volumes and slopes has 3 methods. Of the 8 that aren't close to zero, they agree on every sign, and their range is a median 6% of the largest size.", "series_in_r²SCAN": {"hydrostatic_pressure": {"volume_change_%": [-1.5, 0.0, 1.5], "pressure_GPa": [1.06, 0.0, -0.99], "lowest_form": {"mean_distance_from_Al_to_its_4_nearest_P_Å": [2.46, 2.468, 2.476]}, "saddle": {"mean_distance_from_Al_to_its_3_nearest_P_Å": [2.441, 2.457, 2.473]}, "barrier_eV": [0.855, 0.888, 0.919]}, "biaxial_strain_on_(0 0 1)_unless_another_is_named": {"strain_%": [-2.0, -1.0, 0.0, 1.0, 2.0], "stress_GPa": [-1.98, -0.96, 0.0, 0.9, 1.75], "volume_change_per_unit_strain": 0.91, "lowest_form": {"mean_distance_from_Al_to_its_4_nearest_P_Å": [2.459, 2.463, 2.468, 2.473, 2.478]}, "saddle": {"mean_distance_from_Al_to_its_3_nearest_P_Å": [2.441, 2.45, 2.457, 2.467, 2.477]}, "barrier_eV": [0.838, 0.866, 0.888, 0.905, 0.918]}, "uniaxial_stress_along_[1 1 0]_unless_another_is_named": {"strain_%": [-1.0, 0.0, 1.0], "stress_GPa": [-0.94, 0.0, 0.91], "volume_change_per_unit_strain": 0.45, "lowest_form": {"mean_distance_from_Al_to_its_4_nearest_P_Å": [2.466, 2.468, 2.471]}, "saddle": {"direction": ["[1 -1 0]", null, "[1 1 0]"], "mean_distance_from_Al_to_its_3_nearest_P_Å": [2.453, 2.457, 2.463]}, "barrier_eV": [0.847, 0.888, 0.864]}}, "run_times": ["r²SCAN relaxation and search for lower states of the perfect supercell, in the DFT code (256 atoms): 167 s on 32 vCPUs (AMD EPYC).", "r²SCAN relaxation and search for lower states, in the DFT code (257 atoms): 326 s on 32 vCPUs (AMD EPYC 9755).", "r²SCAN relaxations and searches for lower states under strain of the perfect supercell, in the DFT code, 4 runs (256 atoms): 262 to 510 s each on 32 vCPUs (AMD EPYC).", "r²SCAN relaxations and searches for lower states under strain, in the DFT code (257 atoms): 2,512 s on 32 vCPUs (AMD EPYC 9755).", "r²SCAN saddle search and search for lower states, in the DFT code (257 atoms): 1,894 s on 32 vCPUs (AMD EPYC 9755).", "r²SCAN saddle searches and searches for lower states under strain, in the DFT code (257 atoms): 4,978 s on 32 vCPUs (Intel Xeon).", "HSE06 relaxation and search for lower states of the perfect supercell, in the DFT code (256 atoms): 72 s on one H200.", "HSE06 relaxation and search for lower states, in the DFT code (257 atoms): 95 s on one H100.", "HSE06 saddle search and search for lower states, in the DFT code (257 atoms): 96 s on one H100.", "PBEsol relaxation and search for lower states of the perfect supercell, in the DFT code (256 atoms): 129 s on 32 vCPUs (AMD EPYC).", "PBEsol relaxation and search for lower states, in the DFT code (257 atoms): 192 s on 32 vCPUs (AMD EPYC 9755).", "PBEsol saddle search and search for lower states, in the DFT code (257 atoms): 406 s on 32 vCPUs (AMD EPYC 9755)."]}